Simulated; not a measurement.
{"title": "On CdF₂(111), one Cd atom takes 1 hfac in exchange for the surface's halide", "sort": "ligand exchange", "process": "A model of a step in thermal atomic layer etching. Materials and reagents are varied systematically, so this pair needn't be a known or workable etch.", "surface": "CdF₂(111). The reacting atom is one of the top Cd atoms, chosen for its low coordination. It starts with 7 F as neighbours, of which no F is terminal.", "notation": "Each energy is that of its equation's right side less the left, so it's negative where energy is released. What isn't in square brackets is a gas. hfac is hexafluoroacetylacetonate.", "series": [{"series": "On fluorides and fluorinated surfaces, a metal atom takes 1 hfac in exchange for the surface's halide", "what_changes": "the surface", "here": "CdF₂(111)"}, {"series": "On the (111) face of a fluorite difluoride, a metal atom takes 1 hfac in exchange for the surface's halide", "what_changes": "the compound", "here": "CdF₂"}, {"series": "On CdF₂(111), one Cd atom takes 1 of an anionic ligand in exchange for the surface's halide", "what_changes": "the ligand", "here": "hfac"}, {"series": "On CdF₂(111), one Cd atom takes one hfac after another", "what_changes": "their number", "here": 1}], "method": {"slab": "The slab was cut from the crystal, at r²SCAN+rVV10's lattice, as a stoichiometric and nonpolar one whose ending the learned potential PET-MAD chose. Both its sides were relaxed in r²SCAN+rVV10 before its lowest atoms were held. For this record DFT relaxed all but the 24 held atoms of the slab's 108 (Cd₃₆F₇₂), in a periodic cell of 13.14 by 13.14 Å at 60° (1.50 nm²) that is 27.5 Å high.", "dft": "Plane-wave PAW DFT in our DFT code, with a cutoff of 570 eV (around which the plane waves fade out), the Γ point alone, Gaussian smearing of 0.02 eV and a dipole correction. Each gas is one molecule in a box, at the same cutoff. Structures were converged on r²SCAN+rVV10's own forces, to 0.03 eV/Å unless a doubt says otherwise, by our optimiser, in which a learned potential only chooses the next point. Each energy is then a single point with a search for lower electronic states, magnetic ones included. The values in HSE06-D3(BJ), rev-vdW-DF2, RPBE and ωB97M-V are such single points on r²SCAN+rVV10's structures, and not those methods' own minima or saddles. RPBE has no dispersion term, so can put a state that dispersion binds, as it does a large adsorbed molecule, far too high. The values on a finer k-mesh are single points on the same structures.", "search": "Each changed surface was searched with the potential PET-MAD-S 1.6, learned from r²SCAN without spin, with D3(BJ) added, in 144 to 480 relaxations from random starts, short hot dynamics, ligands placed anew and hops of anions. Only forms in which every ligand is whole and bonded to the reacting atom, and no other metal atom has moved by over 1.6 Å, were counted. Those counts include a deeper search, from new starts and with more moves of anions, for the surface without its Cd atom and 2 F. The vacancy was also searched without the limit on moves, which gained 0.1 eV at most. Molecules' shapes and spins were searched with the learned potential OrbMol-v2. DFT relaxed the lowest one or few of each, and its own lowest is given. A lower form may exist.", "crystal": "The bulk crystal is CdF₂ in the space group Fm-3m, relaxed in r²SCAN+rVV10, with a 7×7×7 mesh of k-points."}, "known_errors": ["This sort missed our check against the temperatures at which chlorosilanes and TiCl₄ begin to etch fluoride powders, which tests only an order. Over 17 cases, the energy of an atom's whole removal from one flat face in r²SCAN+rVV10 put 28 of 38 like pairs (74%) in the measured order, where the mark was 75% and chance gives 50%. Those cases rest on seven slabs, and no other ligand or sort of surface was tested.", "A search with twice the effort and another seed led DFT to a form of one of the changed surfaces over 0.1 eV lower in 11 of 46 repeated cases (by up to 1.33 eV). Those repeats were made without any deeper search. On halides, slabs with 1.5 to 2.1 times the atoms changed 12 cases' energies by 0.076 eV on average (2.1% of their mean size), and by at most 0.22. VASP, on the same structures and where it found the same total moments, changed 26 cases' energies by 0.035 eV on average (1.3% of their mean size), and by at most 0.18. A finer k-mesh changed 24 cases' energies by 0.007 eV on average (0.2% of their mean size), and by at most 0.08.", "With two or more ligands on the atom, one search alone can miss a far lower form. ", "Molecules and crystals passed our check of the changes between like cases, against measured or tabulated enthalpies, which include the vibrations that these energies lack. r²SCAN+rVV10's mean errors, with their shares of the enthalpies' mean size, were 0.17 eV (5%) for 19 sublimations of halides, 0.10 eV (9%) for 13 gaseous dimers and adducts, 0.31 eV (33%) for 9 gas reactions that each exchange two to four F for Cl (half of it from InF₃ alone) and 0.33 eV (35%) for 4 reactions that form gaseous acetylacetonates. In the first two groups its values mostly lie above the enthalpies. On r²SCAN+rVV10's structures the four shares were 4, 8, 50 and 52% in HSE06-D3(BJ); 11, 10, 39 and 46% in rev-vdW-DF2; 43, 42, 41 and 53% in RPBE; 4, 5, 35 and 24% in ωB97M-V.", "Energies are electronic ones, extrapolated to no smearing, with no zero-point, thermal or entropy terms and no spin–orbit coupling. They hold for this slab and coverage, and the slab's size wasn't varied for this case.", "These are differences between minima. No barrier was calculated, nor any decomposition of the ligands, and each gas is the one written molecule, though some would condense or form larger ones."], "values": [{"quantity": "energy to take up the last ligand from its acid", "definition": "[the starting surface] + Hhfac → [the surface with 1 hfac on its Cd atom and 1 F fewer] + HF", "eV": {"r²SCAN+rVV10": -0.1, "HSE06-D3(BJ)": -0.06, "rev-vdW-DF2": 0.13, "RPBE": 0.86, "ωB97M-V": -0.09, "r²SCAN+rVV10 on a finer k-mesh": -0.1}, "agreement": "The 4 methods with dispersion disagree on the sign, and span 0.23 eV. RPBE, without dispersion, has the opposite sign to r²SCAN+rVV10."}, {"quantity": "energy for the atom to leave with its ligands", "definition": "[the surface with 1 hfac on its Cd atom and 1 F fewer] → [the surface without its Cd atom and 2 F] + CdF(hfac)", "eV": {"r²SCAN+rVV10": 4.43, "HSE06-D3(BJ)": 3.82, "rev-vdW-DF2": 3.36, "RPBE": 1.35, "ωB97M-V": 4.31, "r²SCAN+rVV10 on a finer k-mesh": 4.43}, "agreement": "The 4 methods with dispersion agree on the sign, and span 1.07 eV, or 24% of r²SCAN+rVV10's value. RPBE, without dispersion, has the same sign as r²SCAN+rVV10."}, {"quantity": "energy for the atom to leave as its plain halide", "definition": "[the starting surface] → [the surface without its Cd atom and 2 F] + CdF₂", "eV": {"r²SCAN+rVV10": 4.79, "HSE06-D3(BJ)": 4.23, "rev-vdW-DF2": 3.79, "RPBE": 2.42, "ωB97M-V": 4.73, "r²SCAN+rVV10 on a finer k-mesh": 4.79}, "agreement": "The 4 methods with dispersion agree on the sign, and span 1.00 eV, or 21% of r²SCAN+rVV10's value. RPBE, without dispersion, has the same sign as r²SCAN+rVV10."}, {"quantity": "energy of the whole removal from this site", "definition": "[the starting surface] + Hhfac → [the surface without its Cd atom and 2 F] + CdF(hfac) + HF", "eV": {"r²SCAN+rVV10": 4.33, "HSE06-D3(BJ)": 3.76, "rev-vdW-DF2": 3.48, "RPBE": 2.21, "ωB97M-V": 4.22, "r²SCAN+rVV10 on a finer k-mesh": 4.33}, "agreement": "The 4 methods with dispersion agree on the sign, and span 0.85 eV, or 20% of r²SCAN+rVV10's value. RPBE, without dispersion, has the same sign as r²SCAN+rVV10."}, {"quantity": "energy of the whole removal from the bulk crystal", "definition": "[one Cd atom's share of the bulk crystal] + Hhfac → CdF(hfac) + HF", "eV": {"r²SCAN+rVV10": 2.86, "HSE06-D3(BJ)": 2.49, "rev-vdW-DF2": 2.23, "RPBE": 1.3, "ωB97M-V": 2.7}, "agreement": "The 4 methods with dispersion agree on the sign, and span 0.63 eV, or 22% of r²SCAN+rVV10's value. RPBE, without dispersion, has the same sign as r²SCAN+rVV10."}], "states": {"about": "All of these are r²SCAN+rVV10's, unless a key names another method. An atom's number is its place in the cell, and a bonded neighbour is any atom within about 1.3 times the sum of the covalent radii. A slab's gap and edges are those of the whole thin slab at its k-points, surface states and underside included, so they aren't the material's own. Where a molecule has no bound empty level, its LUMO is a state of its box. The dipole is the whole cell's, and is positive where its positive end is on top. Numbers differ from state to state. Positions are those of the reacting atom, its ligands and their bonded neighbours, or of the atoms around a vacancy, with the vacuum along +z.", "each": [{"state": "the starting surface", "formula": "Cd₃₆F₇₂", "bonded_neighbours_Å": {"Cd30": "F82 2.32, F85 2.32, F83 2.33, F94 2.33, F49 2.33, F80 2.33, F92 2.33"}, "bonds_that_tie_it_to_the_surface_Å": {"Cd30": [2.32, 2.32, 2.33, 2.33, 2.33, 2.33, 2.33]}, "bader_charges_e": {"Cd30": 1.53}, "gap_eV": {"r²SCAN+rVV10": 3.99, "HSE06-D3(BJ)": 5.39}, "band_edges_from_the_vacuum_eV": {"r²SCAN+rVV10": {"highest_filled": -8.62, "lowest_empty": -4.63}, "HSE06-D3(BJ)": {"highest_filled": -9.58, "lowest_empty": -4.19}}, "dipole_e_Å": 0.01, "positions_Å": "Cd30 3.29 5.69 13.00; F49 1.09 5.69 12.21; F80 3.29 5.69 10.67; F82 4.38 3.79 12.22; F83 4.38 7.59 12.22; F85 2.19 7.59 13.78; F92 2.18 3.79 13.78; F94 5.47 5.69 13.78"}, {"state": "the surface with 1 hfac on its Cd atom and 1 F fewer", "formula": "Cd₃₆C₅HO₂F₇₇", "other_starts_relaxed_by_dft_lie_higher_by_eV": [0.0, 0.07, 0.09], "bonded_neighbours_Å": {"Cd30": "O120 2.27, O108 2.46, F49 2.30, F83 2.32, F82 2.34, F92 2.39, F80 2.40, F85 2.44"}, "bonds_that_tie_it_to_the_surface_Å": {"Cd30": [2.3, 2.32, 2.34, 2.39, 2.4, 2.44]}, "ligands'_bonds_to_metal_atoms_Å": ["hfac: O108–Cd30 2.46, O108–Cd35 2.43, O120–Cd30 2.27"], "rise_from_its_starting_place_Å": 0.13, "bader_charges_e": {"Cd30": 1.52, "O108": -1.22, "O120": -1.16, "sum over the ligands": -0.77}, "gap_eV": {"r²SCAN+rVV10": 2.43, "HSE06-D3(BJ)": 3.33}, "band_edges_from_the_vacuum_eV": {"r²SCAN+rVV10": {"highest_filled": -7.16, "lowest_empty": -4.73}, "HSE06-D3(BJ)": {"highest_filled": -7.63, "lowest_empty": -4.3}}, "dipole_e_Å": -0.09, "positions_Å": "Cd30 3.21 5.64 13.13; Cd35 6.58 3.71 13.03; F49 1.07 5.68 12.27; F80 3.26 5.71 10.73; F82 4.41 3.84 12.25; F83 4.52 7.41 12.40; F85 2.14 7.78 13.65; F92 2.12 3.60 13.72; O108 5.29 5.27 14.38; C109 5.41 5.31 15.65; C110 6.82 4.98 16.14; F111 7.10 3.70 15.78; F112 7.00 5.08 17.45; F113 7.72 5.77 15.53; C114 4.46 5.59 16.61; C115 3.08 5.78 16.36; C116 2.21 6.01 17.62; F117 2.69 7.03 18.35; F118 2.24 4.91 18.41; F119 0.95 6.26 17.30; O120 2.49 5.77 15.28; H121 4.79 5.61 17.64"}, {"state": "Hhfac", "formula": "C₅H₂O₂F₆", "bonded_neighbours_Å": {"H1": "O14 1.01"}, "bader_charges_e": {"H1": 0.65, "O14": -1.16}}, {"state": "HF", "formula": "HF", "bonded_neighbours_Å": {"H1": "F2 0.92"}, "bader_charges_e": {"H1": 0.72, "F2": -0.72}}, {"state": "the surface without its Cd atom and 2 F", "formula": "Cd₃₅F₇₀", "other_starts_relaxed_by_dft_lie_higher_by_eV": [0.18, 0.27], "bonded_neighbours_Å": {"F79": "Cd29 2.22, Cd6 2.25, Cd28 2.25", "F82": "Cd30 2.22, Cd7 2.22, Cd29 2.38", "F48": "Cd24 2.19, Cd23 2.25, Cd6 2.33", "F81": "Cd34 2.19, Cd32 2.25, Cd28 2.33", "F90": "Cd32 2.18, Cd23 2.18", "Cd23": "F90 2.18, F48 2.25, F88 2.33, F73 2.34, F49 2.37, F78 2.39", "Cd32": "F90 2.18, F81 2.25, F93 2.33, F83 2.34, F80 2.37, F78 2.39", "Cd7": "F82 2.22, F44 2.24, F71 2.24, F86 2.27, F45 2.28, F91 2.31"}, "gap_eV": {"r²SCAN+rVV10": 3.49, "HSE06-D3(BJ)": 4.94}, "dipole_e_Å": 0.08, "positions_Å": "Cd7 3.45 9.62 12.95; Cd23 0.04 3.79 13.03; Cd32 3.27 1.93 13.03; F48 0.89 5.75 12.31; F79 3.29 5.69 10.60; F81 4.53 3.65 12.31; F82 4.47 7.74 12.34; F90 1.91 3.31 14.03"}, {"state": "CdF(hfac)", "formula": "CdC₅HO₂F₇", "bonded_neighbours_Å": {"Cd1": "F2 1.95, O15 2.15, O3 2.15"}, "bader_charges_e": {"Cd1": 1.38, "F2": -0.69, "O3": -1.18, "O15": -1.18}, "homo_lumo_gap_eV": {"r²SCAN+rVV10": 3.56, "HSE06-D3(BJ)": 4.4}, "positions_Å": "Cd1 8.45 8.60 11.77; F2 7.85 8.94 13.59; O3 10.33 8.31 10.76; C4 10.49 8.08 9.53; C5 11.97 7.92 9.15; F6 12.64 9.05 9.44; F7 12.52 6.92 9.84; F8 12.15 7.67 7.85; C9 9.53 7.97 8.53; C10 8.16 8.10 8.75; C11 7.20 7.96 7.55; F12 7.85 7.73 6.40; F13 6.36 6.94 7.76; F14 6.48 9.08 7.41; O15 7.55 8.33 9.83; H16 9.86 7.78 7.52"}, {"state": "CdF₂", "formula": "CdF₂", "bonded_neighbours_Å": {"Cd1": "F3 1.92, F2 1.92"}, "bader_charges_e": {"Cd1": 1.34, "F3": -0.67}}]}, "run_times": ["r²SCAN+rVV10 relaxation in our DFT code, with the learned potential PET-MAD choosing the steps, 11 runs (105 to 121 atoms): 30 to 267 s each on 16 vCPUs (AMD EPYC, Intel Xeon).", "r²SCAN+rVV10 single point in our DFT code, with a search for lower electronic states, 15 runs (105 to 121 atoms): 50 to 673 s each on 16 vCPUs (AMD EPYC, Intel Xeon, Intel Xeon 6975P-C).", "search for low forms with the learned potential PET-MAD and D3(BJ), 5 runs (105 to 121 atoms): 1,955 to 3,679 s each on 16 vCPUs (AMD EPYC, Intel Xeon).", "search for low forms with the learned potential PET-MAD and D3(BJ) (108 atoms): 2,340 s on 32 vCPUs (AMD EPYC).", "rev-vdW-DF2 single point in our DFT code, with a search for lower electronic states, 4 runs (105 to 121 atoms): 38 to 85 s each on 16 vCPUs (AMD EPYC).", "RPBE single point in our DFT code, with a search for lower electronic states, 4 runs (105 to 121 atoms): 29 to 131 s each on 16 vCPUs (AMD EPYC, Intel Xeon).", "HSE06-D3(BJ) single point in our DFT code, with a search for lower electronic states, 3 runs (105 to 108 atoms): 15 to 16 s each on one H200.", "ωB97M-V single point in our DFT code, with a search for lower electronic states, 3 runs (105 to 108 atoms): 32 to 40 s each on one H200.", "HSE06-D3(BJ) single point in our DFT code, with a search for lower electronic states (121 atoms): 21 s on one H100.", "ωB97M-V single point in our DFT code, with a search for lower electronic states (121 atoms): 65 s on one H100.", "search for a molecule's low forms with the learned potential OrbMol-v2, 4 runs (2 to 16 atoms): 15 to 82 s each on 8 vCPUs (AMD EPYC, Intel Xeon).", "r²SCAN+rVV10 relaxation of a molecule in our DFT code, with the learned potential OrbMol-v2 choosing the steps, 4 runs (2 to 16 atoms): 12 to 46 s each on 16 vCPUs (AMD EPYC).", "r²SCAN+rVV10 single point of a molecule in our DFT code, with a search for lower electronic states, 4 runs (15 to 16 atoms): 26 to 88 s each on 16 vCPUs (AMD EPYC, Intel Xeon).", "rev-vdW-DF2 single point of a molecule in our DFT code, with a search for lower electronic states, 2 runs (15 to 16 atoms): 20 to 33 s each on 16 vCPUs (AMD EPYC).", "RPBE single point of a molecule in our DFT code, with a search for lower electronic states, 2 runs (15 to 16 atoms): 13 to 19 s each on 16 vCPUs (AMD EPYC).", "HSE06-D3(BJ) single point of a molecule in our DFT code, with a search for lower electronic states (15 atoms): 19 s on one H200.", "ωB97M-V single point of a molecule in our DFT code, with a search for lower electronic states (15 atoms): 22 s on one H200.", "r²SCAN+rVV10 single point of a molecule in our DFT code, with a search for lower electronic states, 4 runs (2 to 3 atoms): 27 to 243 s each on 8 vCPUs (AMD EPYC, Intel Xeon).", "rev-vdW-DF2 single point of a molecule in our DFT code, with a search for lower electronic states, 2 runs (2 to 3 atoms): 18 to 21 s each on 8 vCPUs (AMD EPYC).", "RPBE single point of a molecule in our DFT code, with a search for lower electronic states, 2 runs (2 to 3 atoms): 9 s each on 8 vCPUs (AMD EPYC).", "HSE06-D3(BJ) single point of a molecule in our DFT code, with a search for lower electronic states, 2 runs (2 to 3 atoms): 19 to 26 s each on 8 vCPUs (AMD EPYC).", "ωB97M-V single point of a molecule in our DFT code, with a search for lower electronic states, 2 runs (2 to 3 atoms): 61 to 66 s each on 8 vCPUs (AMD EPYC).", "HSE06-D3(BJ) single point of a molecule in our DFT code, with a search for lower electronic states (16 atoms): 13 s on one H100.", "ωB97M-V single point of a molecule in our DFT code, with a search for lower electronic states (16 atoms): 22 s on one H100.", "r²SCAN+rVV10 single point of the bulk crystal in our DFT code, with a search for lower electronic states (3 atoms): 3 s on 16 vCPUs (AMD EPYC).", "rev-vdW-DF2 single point of the bulk crystal in our DFT code, with a search for lower electronic states (3 atoms): 5 s on 16 vCPUs (AMD EPYC).", "RPBE single point of the bulk crystal in our DFT code, with a search for lower electronic states (3 atoms): 4 s on 16 vCPUs (AMD EPYC).", "HSE06-D3(BJ) single point of the bulk crystal in our DFT code, with a search for lower electronic states (3 atoms): 40 s on 16 vCPUs (AMD EPYC).", "ωB97M-V single point of the bulk crystal in our DFT code, with a search for lower electronic states (3 atoms): 17 s on one H200."]}